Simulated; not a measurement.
{"formula": "CsBr", "space_group": "Pm-3m", "property": "the gap and the moments in a hybrid functional", "method": {"name": "a hybrid functional, starting from the crystal as relaxed in r²SCAN+rVV10", "program": "dft", "settings": {"hybrid": "r2SCAN0"}, "run_in": "r²SCAN0", "as_run": ["The DFT code calculated the crystal as relaxed in r²SCAN+rVV10, with no atom moved, in r²SCAN0, which has 25% exact exchange at every range, with the rest of exchange and correlation from r²SCAN."], "in_general": "Bands and any moments are made self-consistent in the hybrid from the ground state's magnetic order, with atoms held and without spin–orbit coupling. The less a crystal screens, the more exact exchange it needs. In our tests against 125 nonmagnetic solids' measured gaps, HSE06 was mostly nearer where PBE0 gave under 5 eV, which averaged 0.5 too wide. PBE0 was nearer above. Beyond 6.5 eV both fell short. The DFT code gives the levels and the moments, and our own scripts find the band edges among them."}, "notes": ["The DFT code calculated the crystal as relaxed in r²SCAN+rVV10, with no atom moved, in r²SCAN0, which has 25% exact exchange at every range, with the rest of exchange and correlation from r²SCAN."], "structure": {"cell": {"a": 4.261}, "sites": [["Cs", "1a", 0, 0, 0], ["Br", "1b", 0.5, 0.5, 0.5]], "relaxed_in": "r²SCAN+rVV10", "starting_structure": "a measured one from the Crystallography Open Database"}, "values": {"band_gap_by_r²SCAN0_in_eV": 6.93}, "notes_on_the_results": {"notes": ["Band gap (r²SCAN0): 6.93 eV, direct, at Γ. r²SCAN+rVV10's own gap is 5.29 eV, and direct."]}, "run_times": {"this_calculation": ["r²SCAN0 single point with band energies (2 atoms, 54 k-points, bands at 3 k-points): 6 s on 16 vCPUs (Intel Xeon)."]}}